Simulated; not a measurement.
{"formula": "YPtSn2", "space_group": "P4/nmm", "property": "orbital make-up of the electronic states", "method": {"name": "r²SCAN, with Löwdin's projections of the states", "program": "our DFT code", "known_error": "In our tests on 61 crystals, our DFT code and VASP agreed within 0.05 eV on a centre and 1 point on a share nine times in ten, but another choice of orbitals often changes a share by 10 to 60% of itself, and typically moves a centre by 0.1 eV, or by 0.3 for an early metal's d and 0.7 for a metal's p."}, "notes": ["Our DFT code projects the states on free atoms' orbitals, made orthogonal by Löwdin's method, and our own script averages over energy, so counts and shares are approximate.", "A shell's centre is the mean energy of the middle 80% of its filled states, over all its element's atoms, and its marks are the means around their 10% and 90% points. Its count includes its share of the bonds, so a formally empty shell has one too.", "Energies are from the Fermi level, and states are counted down to −12 eV, or −17 for Y 4d, Sn 5s and Sn 5p. A shell may have gaps between its marks, so its centre is a mean and needn't be a level. Weight in a distant band can pull a mark far out, and the centre too.", "Densities of states are of both spins, and are converged to about 5%, except beside narrow peaks and in dips. Those at the Fermi level are averaged over about 0.1 eV, so beside a steep edge they take in its tail.", "The rest of the states lies in shells that aren't named, such as most elements' outer s, or in no orbital, as between the atoms. Most metals' empty p shells aren't projected on, so their neighbours' counts and shares take in part of that weight.", "The d shell of Y is wide enough to take in part of the neighbours' states, so its weight in the filled states and at the Fermi level can be too high.", "These states are calculated without spin–orbit coupling, which would split Pt 5d and Sn 5p.", "The remaining notes are on the crystal's structure and ground state.", "r²SCAN puts grey tin, the reference for Sn, about 0.1 eV per atom too far below white tin, the metal (against the real difference in Mehl et al., arXiv:2010.07168). So a metal's formation energy can be about 0.1 eV too high for each Sn atom, as our fit to measured intermetallics also finds, with a wide scatter. That changes its energy above the hull only where elemental Sn is a competing phase."], "caution": "The crystal's structure or ground state is in some doubt; see the notes after the results.", "values": {"filled_shells": {"Y 4d": {"electrons_per_atom": 2.0, "centre_eV": -2.86, "lower_mark_eV": -7.4, "upper_mark_eV": -0.6}, "Pt 5d": {"electrons_per_atom": 9.0, "centre_eV": -3.93, "lower_mark_eV": -5.3, "upper_mark_eV": -2.2}, "Sn 5s": {"electrons_per_atom": 1.4, "centre_eV": -7.82, "lower_mark_eV": -10.6, "upper_mark_eV": -2.7}, "Sn 5p": {"electrons_per_atom": 2.7, "centre_eV": -3.49, "lower_mark_eV": -7.5, "upper_mark_eV": -0.9}}, "states_at_the_fermi_level_per_eV_per_atom": 0.29, "mean_states_per_eV_per_atom_in_ranges_from_the_fermi_level": {"−1.5 to 0 eV": 0.41, "−0.3 to 0 eV": 0.26, "0 to 0.3 eV": 0.34, "0 to 1.5 eV": 0.52}, "shares_at_the_fermi_level_percent": {"Sn 5p": 36, "Y 4d": 33, "Pt 5d": 14, "Sn 5s": 10, "the rest": 7}, "states_at_the_fermi_level_per_eV_per_atom_of_its_element": {"Y 4d": 0.38, "Pt 5d": 0.16, "Sn 5s": 0.059, "Sn 5p": 0.21}}, "structure": {"origin_choice": 2, "cell": {"a": 4.356, "c": 9.89}, "sites": [["Y", "2c", 0.25, 0.25, 0.2558], ["Pt", "2c", 0.25, 0.25, 0.8251], ["Sn", "2a", 0.75, 0.25, 0], ["Sn", "2c", 0.25, 0.25, 0.5593]], "relaxed_in": "r²SCAN", "starting_structure": "a calculated one from the Alexandria database"}, "ground_state": {"method": "r²SCAN", "program": "our DFT code", "energy_above_hull_meV_per_atom": 85, "magnetic_order": "none"}, "notes_on_the_results": {"notes": ["Within 1.5 eV of the Fermi level the density of states, per eV and atom and averaged over about 0.1 eV, is highest (1.20) at +0.95 eV. It stays above half of that from +0.78 to +1.18 eV. Within 1.5 eV of the Fermi level it is lowest (0.26) at −0.20 eV.", "The remaining notes are on the crystal's structure and ground state.", "Another structure of this formula, one built by analogy with a form of YPtGe₂, in space group Immm, lies 8 meV per atom below the crystal."]}, "run_times": {"this_property": ["Our DFT code, r²SCAN single point with density of states (8 atoms, 256 k-points, 1,575-point k-mesh for the density of states): 21 s on 16 vCPUs (Intel Xeon)."]}}